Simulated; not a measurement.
{"formula": "Cs2Zr(AsO4)2", "space_group": "P-3", "property": "refractive index and optical absorption", "method": {"name": "r²SCAN by independent particles, moved to HSE06's gap, without excitons, local fields, phonons or spin–orbit coupling", "program": "dft", "known_error": "In our tests on 54 crystals with direct gaps over 1.2 eV, it missed the refractive index measured below the gap by 3% on average, while Abbe numbers were about a quarter too high, and absorption near the edge was often only half the measured."}, "notes": ["The onsets share the error of HSE06's gap. In our tests on 19 crystals other than halides to which it gave over 6 eV, HSE06 missed the measured gap, mostly an edge of absorption, by 0.65 eV on average, and was usually too narrow.", "The remaining notes are on the crystal's structure and ground state.", "The gap in r²SCAN is typically 20 to 30% too narrow, by our tests."], "structure": {"cell": {"a": 5.496, "c": 9.89}, "sites": [["Cs", "2d", "1/3", "2/3", 0.3512], ["Zr", "1a", 0, 0, 0], ["As", "2d", "1/3", "2/3", 0.8222], ["O", "2d", "1/3", "2/3", 0.654], ["O", "6g", 0.0886, 0.3449, 0.8784]], "relaxed_in": "r²SCAN", "starting_structure": "a guess, made by putting other elements into another crystal's structure, and relaxing or resizing it with learned potentials"}, "values": {"refractive_index_at_long_wavelengths": 1.66, "electronic_permittivity": 2.77, "refractive_index_at_589_nm": 1.68, "refractive_index_at_589_nm_by_polarisation": {"across c": 1.69, "along c": 1.68}, "birefringence_at_long_wavelengths": 0.007, "birefringence_at_589_nm": 0.007, "abbe_number": 47, "onset_of_direct_absorption_at_1_per_μm_eV": 6.27, "onset_above_band_gap_eV": 0.18, "onset_of_direct_absorption_at_10_per_μm_eV": 6.72, "direct_absorption_at_589_nm_per_μm": 0, "efficiency_of_an_ideal_solar_cell_0.5_μm_thick_by_direct_absorption_percent": 0.0}, "ground_state": {"method": "r²SCAN", "program": "dft", "energy_above_hull_meV_per_atom": 0, "magnetic_order": "none"}, "notes_on_the_results": {"notes": ["Every transition is moved up by 1.10 eV, which makes the least direct gap 6.10 eV, as in HSE06. That is also its band gap, to within 0.02 eV.", "The transition across r²SCAN's least direct gap, at Γ, is forbidden or nearly so: its Kane energy 2|p|²/m is under 0.01 eV. The first transition at that point whose mean Kane energy is 1 eV or more lies 0.65 eV higher.", "The polarisations' onsets lie close together: their spread, from where one reaches 1 per μm to where all do, is 0.03 eV.", "Up to 13 eV, the mean ε₂, smoothed by 0.1 eV, has peaks of 3.3 at 7.3 eV, 2.8 at 7.8 eV, 2.9 at 8.8 eV and 2.4 at 10.4 eV."]}, "run_times": {"this_property": ["HSE06 single point with band energies (13 atoms, 32 k-points, bands at 3 k-points): 23 s on 16 vCPUs (Intel Xeon).", "r²SCAN single point with independent-particle optics (13 atoms, 75 k-points, 110 bands, k·p interpolation between the k-points): 37 s on 4 vCPUs (Intel Xeon).", "r²SCAN single point with independent-particle optics (13 atoms, 75 k-points, 1 k-point for the optics, 35 empty bands): 11 s on 4 vCPUs (AMD EPYC).", "Together these used 9.3 vCPU-minutes."]}}